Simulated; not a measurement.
{"formula": "SrCo2Sn8", "space_group": "Cccm", "property": "surface energy and work function", "of": {"face": "(0 1 0)", "termination": "half a plane of Sn, with 2 Sn at 0.65 Å and Sn at 1.45 Å beneath it as cut"}, "method": {"name": "r²SCAN on a slab", "program": "dft", "known_error": "In our r²SCAN tests, work functions were 0.2 eV too low on average and up to 0.7 (37 faces of 16 crystals), and five elements' mean surface energies within 21% of measurement; compounds' are untested."}, "notes": ["The slab has no spin, so any moment that Co would take up at the face is left out.", "The surface stress is rough: in our test on one face of a metal, it went from 0.8 to 1.9 N/m with the mesh and the thickness.", "The cut leaves half of one plane on each side, and a face that ends in a whole plane can have very different values.", "The cut breaks 17.0 Sn–Sn (2.91 to 3.40 Å), 5.7 Sr–Sn (3.94 Å) and 2.8 Co–Sn (2.58 Å) bonds per nm², for the two new faces together.", "The slab is bare and stoichiometric. A learned potential (PET-OMat) chose its cut and starting positions, from which r²SCAN relaxed it, with its middle held. A reconstruction may have been missed, and no other thickness was tried.", "The values leave out spin–orbit coupling.", "The remaining notes are on the crystal's structure and ground state.", "r²SCAN puts the magnetic metals Cr, Fe and Co too low in energy beside many of their compounds, so one that has been made can seem unstable, most of all where that element is among its competing phases. r²SCAN puts grey tin, the reference for Sn, about 0.1 eV per atom too far below white tin, the metal (against the real difference in Mehl et al., arXiv:2010.07168). So a metal's formation energy can be about 0.1 eV too high for each Sn atom, as our fit to measured intermetallics also finds, with a wide scatter. That changes its energy above the hull only where elemental Sn is a competing phase."], "values": {"surface_energy_J_per_m2": 0.6, "work_function_eV": 4.19, "tensile_surface_stress_averaged_over_directions_N_per_m": 0.7, "outer_atoms_move_out_from_slab_middle_A": {"Sn": {"least": -0.39, "greatest": 0.07}}}, "structure": {"cell": {"a": 10.148, "b": 15.12, "c": 13.883}, "sites": [["Sr", "8l", 0.0514, 0.1639, 0], ["Co", "16m", 0.0768, 0.3549, 0.3293], ["Sn", "4a", 0, 0, 0.25], ["Sn", "4b", 0, 0.5, 0.25], ["Sn", "8h", 0, 0.208, 0.25], ["Sn", "8k", 0.25, 0.25, 0.3942], ["Sn", "8l", 0.0126, 0.5958, 0], ["Sn", "16m", 0.1893, 0.3495, 0.1617], ["Sn", "16m", 0.2302, 0.0429, 0.3874]], "relaxed_in": "r²SCAN", "starting_structure": "a calculated one from the Materials Cloud three-dimensional crystals database, as copied in the data set Massive Atomic Diversity", "slab": {"atoms": 88, "thickness_A": 15.1, "surface_cell": {"a": 10.15, "b": 13.88, "gamma": 90.0}}}, "ground_state": {"method": "r²SCAN", "program": "dft", "energy_above_hull_meV_per_atom": 51, "magnetic_order": "none"}, "notes_on_the_results": {"notes": ["Another cut of this face gives 0.61 J/m², as the mean of its two sides.", "Another cut of this face gives 0.59 J/m², as the mean of its two sides."]}, "run_times": {"this_property": ["The learned potential PET-OMat, first guess at the structure, which DFT may not use (44 atoms): 10 s on 4 vCPUs (AMD EPYC).", "The learned potential PET-OMat, screening and relaxations of candidate slabs, 4 runs: from 2.4 min (at most 112 atoms, 1 face) to 7.0 min (at most 141 atoms, 6 faces) on 16 vCPUs (AMD EPYC), summing to 19 min.", "r²SCAN relaxation in a fixed cell, 7 runs (cell with vacuum): from 2.1 min (44 atoms, 16 k-points, 6 steps) to 9.3 min (88 atoms, 12 k-points, 6 steps) on 16 vCPUs (Intel Xeon), summing to 36 min.", "r²SCAN single point, 10 runs: from 83 s (44 atoms, 180 k-points) to 11 min (88 atoms, 24 k-points, cell with vacuum) on 16 vCPUs (Intel Xeon), summing to 48 min.", "Together these used 27 vCPU-hours.", "These runs were for 7 cuts of its faces together."]}}